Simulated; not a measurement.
{"material": "amorphous SiO₂/largely crystalline HfO₂ with an oxide layer of Po, at 10.9×10¹⁴ cations/cm²", "family": "thinner and thicker dipole layers between amorphous silica and largely crystalline hafnia", "design": {"dopant": "Po", "codopant": null, "share": 50, "cations": 12}, "added_cations_1e14_per_cm2": {"Po": 10.88}, "method": "Learned potentials made this structure. NEP89 quenched the two films, and PET-MAD relaxed them, and then, with every mass set to 25 u, melted the middle of the stack at 5000 K, held it at 3200 K for 4.5 ps, cooled it to 1400 K in 9 ps and then to 100 K, and relaxed it. r²SCAN at 500 eV (PAW, Γ point, dipole correction) then relaxed it for up to 12 steps, towards 0.12 eV/Å. Atoms tagged 0 stayed where the potentials put them, and those tagged 2 moved as one body. The undoped stacks' and crystalline oxides' values were calculated beforehand in the DFT code, with the same PAW files. A threshold shift is the vacuum step of a blank, which is the same stack with a layer of HfO₂, less this stack's. The blank's layer has as many cations as this one. What HSE06 adds to the blank is taken from a blank with eight. No cell was tested for whether bonds still join the silica to the hafnia.", "check_against_measurements": "At this dose the method failed its check. With La, Al and Y, mean shifts from the blank were 0.37 V off, where predicting no shift gives 0.29, though the three came out in the measured order. From the stack with no layer, which wasn't the check's zero, they were 0.20 V off. The measured values were interpolated or scaled from other doses, and the other elements and quantities are unchecked at this one. No measured shift was compared for Po.", "limits": "There is no silicon channel, gate metal or fixed charge, and the layer was put at the interface by hand. The potentials have no explicit long-range electrostatics. PET-MAD's energies favour large dipoles more than r²SCAN's do, so it probably exaggerates differences between layers. The slab's free faces can set its gap. The melt's height is fixed by an assumed volume for each oxide, which the added thickness mostly repeats.", "note": "This is one small glass. Its step scatters from glass to glass by 0.6 to 1.2 V, depending on the layer, so only the mean of many is a prediction. A state's shares are as the DFT code divides it among the atoms, and another division would give other shares.", "zero_of_the_shifts": "The blank only adds HfO₂ to HfO₂, which should shift nothing, yet its vacuum step lies 0.41 ± 0.05 V from that of the stack with no layer, for an unknown cause. So the zero of these shifts is unsure by about that much, and those from the blank were mostly more negative than the measured ones.", "threshold_shift_of_all_cells_V": {"mean": -0.994, "standard_error": 0.062, "cells": 125, "mean_from_the_stack_with_no_layer": -0.578}, "r2SCAN": {"vacuum_step_hafnia_less_silica_eV": -1.244, "slab_gap_eV": 3.256, "highest_filled_state_shares": {"O": 0.95, "Si": 0.0, "Hf": 0.04, "Po": 0.01}, "lowest_empty_state_shares": {"O": 0.49, "Si": 0.02, "Hf": 0.01, "Po": 0.47}, "threshold_shift_V": -0.473, "largest_force_left_eV_per_angstrom": 0.512, "dopants": {"Po": {"effective_coordination_number": 4.0, "oxygen_bond_angstrom": 2.118, "share_of_its_oxygens_on_Si": 0.48, "share_of_its_oxygens_on_Hf": 0.38}}, "Si_O_Si_bridges": 38, "oxygens_on_one_Si": 21, "O_O_bonds": 0}, "structure_from_the_learned_potentials": {"cell_angstrom": [10.5, 10.5, 31.0], "elements": "O O Si O O O O O O Si Si Si Si O O Si O Si O O O Si Si O O Si O O Si O O O O Si O Si Si O O Si O O O O O O O O Si O O O Si O O O O Si Si Si Si O Si Si O O O O O Si O O Hf O O Hf O Hf Hf O O O Hf Hf O O Hf O Hf O Hf O O O Hf O Hf O O O O O Hf O O O O O O O O O O O O O O O O Hf O O Hf Hf O O O Hf O O Hf Hf O O O Hf O O Hf Hf O Hf Hf Hf O O O O Po O O Po O O O O O Po O O Po O O O Po O Po Po O O O O Po O Po Po Po O O Po", "tags": "110010010100100011101110111010101001111001101001011001010110000100111010212121212121211122222212111112212222111211112111111211222211222212212122111111111111111111111111111111111111", "positions_angstrom": [[8.879, 3.926, 10.381], [4.298, 8.481, 9.854], [0.344, 5.976, 6.163], [9.718, 9.804, 5.352], [5.391, 1.9, 10.06], [4.152, 6.838, 7.85], [7.251, 0.693, 5.236], [10.396, 5.742, 10.724], [0.529, 8.757, 7.47], [8.051, 7.63, 15.298], [0.458, 9.596, 8.842], [3.5, 6.407, 6.423], [6.698, 4.588, 12.969], [6.832, 5.11, 6.713], [0.654, 3.058, 7.895], [5.507, 4.121, 6.582], [6.853, 10.298, 9.71], [9.298, 8.512, 11.147], [7.938, 5.685, 9.082], [6.113, 8.684, 7.856], [2.833, 2.212, 9.105], [4.347, 2.917, 9.342], [8.698, 5.587, 10.58], [4.323, 5.068, 5.966], [1.685, 8.442, 19.725], [2.872, 8.494, 10.66], [9.593, 3.004, 15.799], [5.189, 3.599, 8.09], [1.172, 2.051, 9.042], [5.562, 2.706, 5.71], [8.068, 1.636, 10.978], [8.28, 10.356, 7.439], [3.306, 9.094, 12.108], [6.818, 10.139, 8.123], [4.544, 0.043, 5.32], [4.33, 0.398, 17.412], [0.003, 1.814, 16.524], [5.983, 0.365, 12.133], [9.674, 9.225, 9.732], [5.759, 1.071, 5.873], [3.595, 9.379, 7.47], [6.746, 8.039, 14.447], [9.656, 2.688, 12.757], [9.48, 6.137, 7.093], [0.936, 5.69, 15.703], [8.721, 3.647, 7.443], [3.735, 7.748, 5.461], [1.78, 9.288, 9.781], [0.486, 8.895, 5.836], [0.349, 2.217, 10.456], [8.368, 7.242, 10.898], [1.92, 6.02, 6.641], [4.563, 8.34, 8.274], [8.448, 6.068, 15.445], [1.916, 9.595, 5.392], [3.975, 4.148, 10.363], [0.292, 7.362, 5.267], [0.914, 6.626, 11.572], [6.583, 1.013, 10.758], [8.717, 0.44, 5.968], [3.476, 9.358, 5.842], [0.119, 4.393, 5.684], [10.071, 3.192, 6.679], [9.377, 2.623, 11.119], [9.642, 1.796, 5.966], [0.574, 0.648, 8.466], [1.27, 5.97, 13.04], [3.228, 2.541, 13.481], [3.671, 9.403, 17.238], [8.234, 5.179, 7.58], [8.631, 9.568, 12.172], [5.866, 0.78, 7.469], [6.668, 6.03, 24.237], [6.652, 3.344, 21.418], [4.919, 7.144, 23.946], [6.562, 7.065, 20.386], [6.667, 4.658, 25.709], [4.903, 4.418, 21.639], [1.421, 3.367, 25.337], [8.624, 0.654, 20.008], [3.17, 4.658, 25.708], [10.083, 3.31, 21.766], [8.42, 8.617, 25.333], [1.437, 5.9, 17.675], [1.422, 9.872, 23.751], [0.804, 10.258, 13.72], [8.427, 4.532, 21.598], [4.618, 9.868, 14.369], [3.168, 6.03, 24.235], [3.169, 9.908, 25.709], [10.169, 0.784, 24.233], [10.169, 4.66, 25.71], [3.17, 2.217, 25.764], [6.67, 7.467, 25.762], [1.363, 9.709, 21.653], [1.421, 4.622, 23.754], [10.279, 7.016, 20.249], [6.89, 6.12, 18.519], [8.467, 6.258, 20.534], [7.963, 5.231, 12.185], [3.008, 0.555, 22.089], [8.418, 4.622, 23.754], [8.42, 3.366, 25.337], [10.349, 5.819, 22.035], [10.169, 2.219, 25.761], [3.168, 7.466, 25.76], [4.919, 1.895, 23.947], [10.169, 7.47, 25.761], [4.202, 1.287, 16.016], [5.786, 3.364, 12.332], [1.548, 5.888, 20.052], [8.418, 9.872, 23.749], [3.119, 8.54, 21.847], [4.6, 3.182, 19.629], [8.672, 3.651, 19.658], [3.244, 3.261, 21.857], [8.419, 7.146, 23.946], [3.137, 5.806, 22.09], [2.42, 4.2, 17.706], [3.043, 1.767, 20.391], [4.937, 5.258, 16.48], [4.874, 0.742, 20.44], [10.212, 1.983, 20.18], [6.669, 0.781, 24.237], [1.298, 0.516, 20.08], [10.114, 8.568, 21.537], [10.168, 9.91, 25.703], [1.42, 8.617, 25.333], [4.919, 9.868, 23.752], [1.421, 1.898, 23.946], [8.337, 9.816, 21.592], [1.457, 4.428, 21.624], [4.92, 4.62, 23.752], [6.67, 2.217, 25.763], [6.67, 9.908, 25.708], [4.92, 8.614, 25.336], [10.075, 5.973, 18.424], [8.419, 1.898, 23.946], [3.169, 0.781, 24.238], [3.295, 7.115, 20.397], [1.419, 7.147, 23.945], [5.007, 9.66, 21.67], [10.168, 6.032, 24.238], [4.92, 3.366, 25.335], [7.435, 3.886, 14.264], [9.826, 0.316, 16.259], [3.276, 6.803, 18.186], [5.451, 5.646, 13.152], [6.446, 1.994, 19.659], [10.376, 1.992, 18.118], [3.387, 7.154, 15.103], [9.432, 4.302, 14.18], [7.688, 8.768, 19.719], [9.401, 8.413, 14.708], [7.758, 8.168, 16.836], [1.471, 3.082, 20.106], [1.496, 1.782, 15.889], [8.174, 4.769, 17.842], [0.206, 8.058, 11.877], [4.922, 8.348, 20.049], [8.235, 9.78, 18.014], [6.707, 8.466, 21.933], [9.995, 8.904, 18.658], [3.287, 1.19, 18.385], [1.35, 7.399, 14.69], [4.878, 5.82, 20.229], [2.837, 0.833, 14.468], [4.629, 7.322, 16.705], [6.734, 0.481, 22.136], [2.334, 6.946, 10.835], [1.249, 7.896, 16.879], [6.608, 5.747, 22.122], [5.405, 8.988, 12.816], [6.56, 3.327, 17.908], [3.942, 4.269, 12.413], [9.374, 10.395, 13.966], [4.303, 3.552, 17.358], [5.865, 0.483, 17.922], [10.174, 0.57, 22.092], [1.376, 9.625, 18.015]]}, "structure_after_r2SCAN": {"cell_angstrom": [10.5, 10.5, 31.0], "elements": "O O Si O O O O O O Si Si Si Si O O Si O Si O O O Si Si O O Si O O Si O O O O Si O Si Si O O Si O O O O O O O O Si O O O Si O O O O Si Si Si Si O Si Si O O O O O Si O O Hf O O Hf O Hf Hf O O O Hf Hf O O Hf O Hf O Hf O O O Hf O Hf O O O O O Hf O O O O O O O O O O O O O O O O Hf O O Hf Hf O O O Hf O O Hf Hf O O O Hf O O Hf Hf O Hf Hf Hf O O O O Po O O Po O O O O O Po O O Po O O O Po O Po Po O O O O Po O Po Po Po O O Po", "tags": "110010010100100011101110111010101001111001101001011001010110000100111010212121212121211122222212111112212222111211112111111211222211222212212122111111111111111111111111111111111111", "positions_angstrom": [[8.862, 4.01, 10.241], [4.292, 8.491, 9.861], [0.344, 5.976, 6.163], [9.718, 9.804, 5.352], [5.395, 1.994, 10.103], [4.152, 6.838, 7.85], [7.251, 0.693, 5.236], [10.318, 5.812, 10.718], [0.529, 8.757, 7.47], [7.872, 8.183, 15.298], [0.458, 9.596, 8.842], [3.5, 6.407, 6.423], [6.549, 4.894, 12.9], [6.832, 5.11, 6.713], [0.654, 3.058, 7.895], [5.507, 4.121, 6.582], [6.869, 10.374, 9.711], [9.228, 8.597, 11.1], [7.867, 5.777, 9.028], [6.113, 8.684, 7.856], [2.822, 2.218, 9.134], [4.33, 2.952, 9.338], [8.627, 5.677, 10.494], [4.323, 5.068, 5.966], [1.586, 9.175, 19.457], [2.851, 8.501, 10.633], [9.652, 3.59, 15.597], [5.189, 3.599, 8.09], [1.162, 2.053, 9.04], [5.562, 2.706, 5.71], [8.048, 1.748, 11.069], [8.28, 10.356, 7.439], [3.2, 9.09, 12.095], [6.818, 10.139, 8.123], [4.544, 0.043, 5.32], [4.327, 1.114, 17.16], [-0.087, 2.299, 16.274], [5.956, 0.463, 12.14], [9.644, 9.256, 9.682], [5.759, 1.071, 5.873], [3.595, 9.379, 7.47], [6.556, 8.239, 14.364], [9.64, 3.022, 12.697], [9.48, 6.137, 7.093], [0.706, 6.259, 15.588], [8.721, 3.647, 7.443], [3.735, 7.748, 5.461], [1.764, 9.306, 9.775], [0.486, 8.895, 5.836], [0.304, 2.249, 10.448], [8.306, 7.327, 10.859], [1.92, 6.02, 6.641], [4.563, 8.34, 8.274], [8.29, 6.653, 15.64], [1.916, 9.595, 5.392], [3.938, 4.223, 10.303], [0.292, 7.362, 5.267], [0.859, 6.702, 11.528], [6.579, 1.081, 10.764], [8.717, 0.44, 5.968], [3.476, 9.358, 5.842], [0.119, 4.393, 5.684], [10.071, 3.192, 6.679], [9.348, 2.758, 11.051], [9.642, 1.796, 5.966], [0.574, 0.648, 8.466], [1.222, 6.13, 13.009], [2.988, 2.764, 13.122], [3.528, 10.188, 16.982], [8.234, 5.179, 7.58], [8.564, 9.677, 12.079], [5.866, 0.78, 7.469], [6.596, 6.875, 23.953], [6.564, 4.142, 21.181], [4.847, 7.989, 23.662], [6.502, 7.86, 20.123], [6.595, 5.502, 25.425], [4.81, 5.247, 21.365], [1.348, 4.212, 25.053], [8.459, 1.457, 19.755], [3.098, 5.502, 25.424], [10.07, 4.113, 21.596], [8.347, 9.462, 25.049], [1.418, 6.61, 17.478], [1.35, 10.717, 23.466], [0.725, 10.537, 13.572], [8.385, 5.293, 21.344], [4.497, 10.022, 14.306], [3.096, 6.875, 23.951], [3.096, 10.752, 25.425], [10.097, 1.629, 23.949], [10.097, 5.505, 25.426], [3.097, 3.062, 25.48], [6.597, 8.311, 25.478], [1.316, 10.505, 21.381], [1.348, 5.466, 23.469], [10.196, 7.8, 19.982], [6.842, 6.972, 18.219], [8.397, 6.982, 20.223], [7.859, 5.285, 12.013], [2.923, 1.383, 21.804], [8.345, 5.467, 23.47], [8.347, 4.211, 25.053], [10.281, 6.64, 21.744], [10.097, 3.063, 25.477], [3.096, 8.311, 25.476], [4.847, 2.74, 23.663], [10.097, 8.314, 25.477], [4.252, 1.897, 15.683], [5.626, 3.586, 12.49], [1.483, 6.653, 19.766], [8.345, 10.716, 23.465], [3.048, 9.354, 21.559], [4.521, 4.024, 19.366], [8.622, 4.24, 19.525], [3.158, 4.071, 21.564], [8.346, 7.991, 23.662], [3.08, 6.624, 21.798], [2.431, 4.947, 17.444], [2.99, 2.574, 20.085], [4.991, 6.028, 16.31], [4.811, 1.557, 20.175], [10.124, 2.74, 19.996], [6.596, 1.626, 23.952], [1.296, 1.251, 19.773], [10.035, 9.391, 21.234], [10.096, 10.755, 25.419], [1.348, 9.462, 25.049], [4.846, 10.713, 23.468], [1.348, 2.743, 23.662], [8.237, 10.592, 21.332], [1.381, 5.209, 21.356], [4.848, 5.464, 23.467], [6.598, 3.061, 25.479], [6.598, 10.752, 25.424], [4.847, 9.459, 25.051], [10.012, 6.724, 18.172], [8.347, 2.742, 23.661], [3.096, 1.626, 23.953], [3.238, 7.914, 20.116], [1.346, 7.991, 23.66], [4.92, 10.479, 21.392], [10.096, 6.877, 23.953], [4.848, 4.21, 25.051], [7.364, 4.43, 14.263], [9.62, 0.894, 15.903], [3.229, 7.584, 17.922], [5.362, 6.013, 12.852], [6.473, 2.815, 19.518], [10.269, 2.392, 17.871], [3.231, 7.518, 14.912], [9.357, 4.683, 13.925], [7.626, 9.554, 19.479], [9.218, 8.858, 14.614], [7.457, 9.08, 16.606], [1.349, 3.844, 19.825], [1.431, 2.123, 15.71], [8.128, 5.628, 17.563], [0.137, 8.134, 11.844], [4.86, 9.154, 19.781], [8.129, 10.607, 17.784], [6.622, 9.282, 21.685], [9.891, 9.628, 18.331], [3.336, 2.039, 18.079], [1.237, 7.846, 14.468], [4.824, 6.626, 19.934], [2.822, 1.191, 14.349], [4.539, 8.032, 16.391], [6.67, 1.326, 21.829], [2.279, 6.96, 10.768], [1.212, 8.613, 16.561], [6.539, 6.562, 21.831], [5.301, 9.122, 12.759], [6.523, 4.094, 17.703], [3.819, 4.517, 12.286], [9.296, 10.749, 13.73], [4.358, 4.275, 17.166], [5.861, 1.102, 17.674], [10.114, 1.406, 21.767], [1.273, 10.335, 17.767]]}, "run_times": ["melt and quench of 2 cells with the learned potential PET-MAD, 64 runs (180 atoms): 2,282 to 5,614 s each on 4 vCPUs (AMD EPYC, Intel Xeon).", "r²SCAN relaxation, 125 runs (180 atoms): 620 to 2,383 s each on 16 vCPUs (AMD EPYC, Intel Xeon).", "HSE06 single point, 4 runs (180 atoms): 995 to 1,113 s each on 16 vCPUs (AMD EPYC)."]}